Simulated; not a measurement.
{"film": "amorphous SiOₓ with x = 1.75", "gas": "HBr", "bond": "Si–Si", "reaction": "Si–Si + HBr → Si–Br + H–Si", "method": "Plane-wave PAW DFT in VASP 6.6.1, at Γ, in fixed periodic cells with one molecule and no spin. The learned potential PET-MAD, with D3(BJ), proposed paths from each bond's roomiest sides, chose the bonds that DFT repeats, and chose the optimiser's steps. r²SCAN+rVV10 converged every minimum and saddle on its own forces at 400 eV, and relaxed down both sides of each saddle. Vibrations, and the energies that an outcome or a doubt quotes, are also at those settings. The other energies are single points at those structures, at 600 eV and with harder PAW datasets for most non-metals, in r²SCAN+rVV10, r²SCAN, rev-vdW-DF2 and PBE0-D3(BJ), of which the last three may prefer other structures. The top and the products were also tried as a triplet and with opposed spins, in r²SCAN+rVV10.", "cells": "The film is modelled by 5 periodic cells, with no surface, which were chosen from 12 for a low energy and a wide gap. Each was built from chosen groups, with no dangling bond, by Wooten, Winer and Weaire's bond switching on our own rough springs, at a chosen 2.2 g/cm³, so its chemistry is assumed, and a deposited film has more defects. The learned potential PET-MAD-S 1.6 then relaxed each, with or without a brief anneal, and kept whichever of 30 or more local disturbances lowered it, and r²SCAN+rVV10 relaxed it to zero stress. This record uses 3 of them, with their atoms relaxed again in VASP.", "atoms_in_a_cell": {"Si": 40, "O": 70}, "check_against_measurements": "These reactions missed our check against the literature, which is thin, and covers only H₂O and H₂ at Si–O, Ge–O, Si–Si and Si–N. With zero-point energies, r²SCAN+rVV10's lowest energies of reaction were 0.5 to 1.6 eV under four measured enthalpies, in silica, a sodium silicate and amorphous silicon, with one sign right. That mean error of 1.1 eV, or 530% of their size, misses both our first mark of 35% and the looser 0.3 eV that replaced it. Looking afterwards, we found each measured value between our lowest and typical ones, so these quickly made cells' most strained bonds are probably weaker than those that such measurements see. Only two of three measured orders were right, as H₂ came out harder to free from silicon than from its nitride. Two barriers met their mark of 25% on average, which says little: H₂'s release from silicon was 36% too high, and SiO₂'s typical barrier for H₂O matched a value that a model only extrapolates from the growth of cracks.", "known_errors": "In 14 such reactions of small molecules, all four functionals put the top too low against CCSD(T), by 0.16 to 0.23 eV on average (12 to 18%). So their agreement doesn't bound the error, and a rate may be 10³ to 10⁴ times too high at 25 °C, though tunnelling would raise the true one. Their energies of reaction were 0.03 to 0.05 eV off (4 to 8%). At 26 bonds in films, none of them a sulphide or selenide, our second DFT code agreed in r²SCAN+rVV10 to about 0.01 eV (1 to 2%). So did a 2×2×2 mesh, but for In₂O₃ and silicon's Si–Si, where it was 0.05 to 0.08 eV higher (3 to 13%). The search can miss the molecule's lowest pose near a bond, which leaves a barrier too low. The rest is by the learned potential. In a cell twice as wide, tops moved by 0.05 eV on average (3%) and products by 0.08 eV (13%), mostly down. The choice of random bonds leaves a typical value unsure by about 0.2 eV (11% of a top, and 27% of an energy of reaction), and a lowest value depends on these cells' few most strained bonds. In eight cases of silicon's compounds with no metal, a search with twice the effort moved no lowest or median top or energy of reaction by over 0.07 eV (7% of their mean size).", "definitions": "The molecule H–Y splits across one of the film's bonds M–X, to give M–Y and X–H. Here M is Si, X is Si, and Y is the molecule's Br. Energies over the free gas include the strain of making room in a cell of fixed volume, which a surface would spare, and which can outweigh the bonds' own energies in a dense film or for a large molecule. The molecule reacts alone, inside the film. A second molecule, a surface, a charge or a radical can lower the barrier greatly. Other reactions, as where H goes to an atom that isn't bonded to M, weren't searched, and may be easier or end lower. These products too may lie lower once they have moved further apart. The top is the path's highest saddle, and the barrier counts from the lowest minimum found before it, which is usually the intact molecule near the bond or bound to M. Its way through the film to that minimum isn't included, and may be the slower step. The potential also proposed other forms of the molecule and of the products near the path's two ends, and the ways between those and the path weren't followed. The energy of reaction is that of the products' lowest form found. Where the film relaxed lower once the gas was taken away, energies count from that. Rates are for one bond, by harmonic transition-state theory, with no tunnelling or back reaction. Only the molecule, M, X and X's own H vibrate, none more softly than 60 cm⁻¹. A prefactor goes with the barrier as given, and so holds the zero-point term. The rate at 1 bar is the rate once there times the chance that a molecule is there, in equilibrium with an ideal gas, and free energies have each gas at 1 bar. The film needn't last at these temperatures.", "search": "The cells have 60 such bonds, counting each from both ends. The potential searched 24 at random, and 17 more whose tops or products were their cell's lowest in a quicker look at the rest. At the random ones it found a saddle at 12 and products that didn't last at 12. Those counts aren't DFT's.", "summary_eV": {"the lowest top over the free gas": {"r²SCAN+rVV10": 0.76, "r²SCAN": 1.1, "rev-vdW-DF2": 0.84, "PBE0-D3(BJ)": 0.91}, "the barrier at the bond with the lowest top": {"r²SCAN+rVV10": 1.18, "r²SCAN": 1.2, "rev-vdW-DF2": 1.18, "PBE0-D3(BJ)": 1.34}, "the lowest energy of reaction": {"r²SCAN+rVV10": -0.91, "r²SCAN": -0.6, "rev-vdW-DF2": -0.67, "PBE0-D3(BJ)": -0.87}, "a typical top over the free gas": {"r²SCAN+rVV10": 2.01, "r²SCAN": 2.36, "rev-vdW-DF2": 2.15, "PBE0-D3(BJ)": 2.13, "note": "It's over 3 bonds. The potential found a path of this reaction's own at only 12 of 24 random bonds."}, "a typical barrier": {"r²SCAN+rVV10": 1.45, "r²SCAN": 1.46, "rev-vdW-DF2": 1.49, "PBE0-D3(BJ)": 1.59, "note": "It's over 3 bonds. The potential found a path of this reaction's own at only 12 of 24 random bonds."}, "a typical energy of reaction": {"r²SCAN+rVV10": 1.13, "r²SCAN": 1.47, "rev-vdW-DF2": 1.33, "PBE0-D3(BJ)": 1.19, "note": "It's over 3 bonds. The potential found a path of this reaction's own at only 12 of 24 random bonds."}}, "methods_agree_on": {"the sign of the lowest energy of reaction": true, "the sign of a typical energy of reaction": true, "the order of the bonds' tops": true, "the order of their energies of reaction": true}, "bonds": [{"cell": 1, "atoms_M_and_X": [18, 23], "chosen_for": "being typical", "outcome": "The path has one saddle. The barrier counts from another minimum of the molecule's, which lies 0.22 eV under the path's start.", "over_the_free_gas_and_the_bare_film_eV": {"before the top": {"r²SCAN+rVV10": 1.74, "r²SCAN": 2.09, "rev-vdW-DF2": 1.84, "PBE0-D3(BJ)": 1.7}, "top": {"r²SCAN+rVV10": 2.79, "r²SCAN": 3.16, "rev-vdW-DF2": 2.93, "PBE0-D3(BJ)": 2.9}, "products": {"r²SCAN+rVV10": 2.07, "r²SCAN": 2.43, "rev-vdW-DF2": 2.22, "PBE0-D3(BJ)": 2.16}}, "barrier_eV": {"r²SCAN+rVV10": 1.05, "r²SCAN": 1.06, "rev-vdW-DF2": 1.09, "PBE0-D3(BJ)": 1.2}, "r²SCAN+rVV10": {"zero-point_energies_to_add_eV": {"before the top": 0.07, "top": 0.03, "products": 0.1}, "top's_imaginary_wavenumber_with_the_rest_of_the_film_held_per_cm": 573, "bare_film": {"M's_neighbours_Å": "O 1.61, O 1.62, O 1.62, Si 2.32", "X's_neighbours_Å": "O 1.64, O 1.65, Si 2.32, Si 2.32", "angles_at_X_from_M_degrees": [106, 106, 117], "distances_Å": {"M–X": 2.32}, "Bader_charges": {"M": 2.26, "X": 1.89}, "gap_at_Γ_eV": {"r²SCAN+rVV10": 5.02, "PBE0-D3(BJ)": 6.75}}, "before the top": {"distances_Å": {"M–X": 2.33, "M–Y": 3.29, "Y–H": 1.43, "X–H": 4.51}, "Bader_charges": {"M": 2.33, "X": 1.98, "Y": -0.14, "H": 0.19}, "Y's_neighbours_Å": "H 1.43", "gap_at_Γ_eV": {"r²SCAN+rVV10": 5.08, "PBE0-D3(BJ)": 6.8}}, "top": {"distances_Å": {"M–X": 2.59, "M–Y": 2.76, "Y–H": 1.86, "X–H": 1.75}, "Bader_charges": {"M": 3.03, "X": 1.9, "Y": -0.47, "H": -0.68}, "other_bonds_changed": {"made": {"Si(M)–H(H)": 1}}, "gap_at_Γ_eV": {"r²SCAN+rVV10": 4.06, "PBE0-D3(BJ)": 5.66}}, "products": {"distances_Å": {"M–X": 3.08, "M–Y": 2.32, "Y–H": 2.66, "X–H": 1.52}, "Bader_charges": {"M": 3.11, "X": 1.94, "Y": -0.67, "H": -0.76}, "Y's_neighbours_Å": "Si 2.32", "other_bonds_changed": {"made": {"Si(M)–H(H)": 1}}, "gap_at_Γ_eV": {"r²SCAN+rVV10": 4.45, "PBE0-D3(BJ)": 6.12}}, "atoms_about_M_at_the_top_Å": "Si(M) 0.00 0.00 0.00; O -0.16 -1.58 0.11; O 0.76 0.96 1.05; O -1.56 0.44 0.08; H(H) 1.18 -0.06 -1.14; Si(X) 0.40 0.86 -2.41; Br(Y) 2.58 -0.95 -0.27; Si -2.53 0.08 1.37; O -0.37 2.26 -2.10; O -0.47 -0.18 -3.28; O 2.95 2.13 -0.14; Si 2.53 1.30 -3.25; O 3.59 0.11 -2.90; Si -1.46 0.05 -4.57; O 3.78 -2.65 -2.09; O 5.12 -0.42 0.90", "rates": {"25 °C": {"log10_prefactor_per_s": 13.1, "log10_rate_once_there_per_s": -4.6, "log10_rate_at_1_bar_per_s": -42.8, "its_range_over_the_methods": [-49.1, -42.8], "free_energy_of_reaction_eV": 2.63}, "400 °C": {"log10_prefactor_per_s": 12.8, "log10_rate_once_there_per_s": 5.0, "log10_rate_at_1_bar_per_s": -16.3, "its_range_over_the_methods": [-19.1, -16.3], "free_energy_of_reaction_eV": 3.24}, "900 °C": {"log10_prefactor_per_s": 12.7, "log10_rate_once_there_per_s": 8.2, "log10_rate_at_1_bar_per_s": -7.1, "its_range_over_the_methods": [-8.7, -7.1], "free_energy_of_reaction_eV": 4.02}}}}, {"cell": 2, "atoms_M_and_X": [18, 5], "chosen_for": "low products", "outcome": "The path has one saddle. The barrier counts from another minimum of the molecule's, which lies 0.05 eV under the path's start. The products' lowest form is 1.89 eV under the path's own end.", "over_the_free_gas_and_the_bare_film_eV": {"before the top": {"r²SCAN+rVV10": 1.1, "r²SCAN": 1.46, "rev-vdW-DF2": 1.15, "PBE0-D3(BJ)": 1.08}, "top": {"r²SCAN+rVV10": 2.29, "r²SCAN": 2.66, "rev-vdW-DF2": 2.35, "PBE0-D3(BJ)": 2.41}, "products": {"r²SCAN+rVV10": -0.75, "r²SCAN": -0.45, "rev-vdW-DF2": -0.52, "PBE0-D3(BJ)": -0.71}}, "barrier_eV": {"r²SCAN+rVV10": 1.19, "r²SCAN": 1.2, "rev-vdW-DF2": 1.2, "PBE0-D3(BJ)": 1.32}, "r²SCAN+rVV10": {"zero-point_energies_to_add_eV": {"before the top": 0.07, "top": 0.01, "products": 0.13}, "top's_imaginary_wavenumber_with_the_rest_of_the_film_held_per_cm": 788, "bare_film": {"M's_neighbours_Å": "O 1.62, O 1.62, O 1.64, Si 2.30", "X's_neighbours_Å": "O 1.62, O 1.63, O 1.64, Si 2.30", "angles_at_X_from_M_degrees": [110, 110, 111], "distances_Å": {"M–X": 2.3}, "Bader_charges": {"M": 2.63, "X": 2.29}, "gap_at_Γ_eV": {"r²SCAN+rVV10": 4.66, "PBE0-D3(BJ)": 6.37}}, "before the top": {"distances_Å": {"M–X": 2.29, "M–Y": 3.17, "Y–H": 1.43, "X–H": 4.69}, "Bader_charges": {"M": 2.6, "X": 2.46, "Y": -0.11, "H": 0.16}, "Y's_neighbours_Å": "H 1.43", "gap_at_Γ_eV": {"r²SCAN+rVV10": 4.66, "PBE0-D3(BJ)": 6.38}}, "top": {"distances_Å": {"M–X": 2.51, "M–Y": 2.63, "Y–H": 1.82, "X–H": 1.89}, "Bader_charges": {"M": 2.96, "X": 2.65, "Y": -0.39, "H": -0.36}, "other_bonds_changed": {"made": {"Si(M)–H(H)": 1}}, "gap_at_Γ_eV": {"r²SCAN+rVV10": 3.97, "PBE0-D3(BJ)": 5.61}}, "products": {"distances_Å": {"M–X": 3.43, "M–Y": 2.16, "Y–H": 4.44, "X–H": 1.43}, "Bader_charges": {"M": 3.16, "X": 3.13, "Y": -0.68, "H": -0.67}, "Y's_neighbours_Å": "Si 2.16", "gap_at_Γ_eV": {"r²SCAN+rVV10": 4.63, "PBE0-D3(BJ)": 6.35}}, "atoms_about_M_at_the_top_Å": "Si(M) 0.00 0.00 0.00; O -1.57 0.13 0.36; O -0.05 0.69 -1.50; O 0.28 -1.35 0.94; H(H) 1.55 0.62 0.25; Si(X) 0.77 2.10 1.14; Br(Y) 2.45 -0.64 -0.71; O 0.06 2.02 2.58; O 0.05 3.27 0.30; O 2.36 2.34 1.34; O 2.29 2.00 -2.12; O 2.69 -2.20 1.84; Si 3.35 1.58 2.43; Si -0.47 4.71 0.90; O 4.66 1.29 -1.00; O 4.45 -2.72 -0.12", "rates": {"25 °C": {"log10_prefactor_per_s": 13.6, "log10_rate_once_there_per_s": -6.6, "log10_rate_at_1_bar_per_s": -34.1, "its_range_over_the_methods": [-40.4, -34.1], "free_energy_of_reaction_eV": -0.16}, "400 °C": {"log10_prefactor_per_s": 13.1, "log10_rate_once_there_per_s": 4.2, "log10_rate_at_1_bar_per_s": -12.4, "its_range_over_the_methods": [-15.1, -12.4], "free_energy_of_reaction_eV": 0.45}, "900 °C": {"log10_prefactor_per_s": 13.0, "log10_rate_once_there_per_s": 7.8, "log10_rate_at_1_bar_per_s": -4.8, "its_range_over_the_methods": [-6.4, -4.8], "free_energy_of_reaction_eV": 1.24}}}}, {"cell": 3, "atoms_M_and_X": [3, 20], "chosen_for": "a low top", "outcome": "The path has one saddle. The barrier counts from another minimum of the molecule's, which lies 0.03 eV under the path's start.", "over_the_free_gas_and_the_bare_film_eV": {"before the top": {"r²SCAN+rVV10": -0.18, "r²SCAN": 0.16, "rev-vdW-DF2": -0.07, "PBE0-D3(BJ)": -0.19}, "top": {"r²SCAN+rVV10": 0.9, "r²SCAN": 1.23, "rev-vdW-DF2": 1.06, "PBE0-D3(BJ)": 1.03}, "products": {"r²SCAN+rVV10": -0.91, "r²SCAN": -0.6, "rev-vdW-DF2": -0.67, "PBE0-D3(BJ)": -0.87}}, "barrier_eV": {"r²SCAN+rVV10": 1.08, "r²SCAN": 1.07, "rev-vdW-DF2": 1.13, "PBE0-D3(BJ)": 1.22}, "r²SCAN+rVV10": {"zero-point_energies_to_add_eV": {"before the top": 0.05, "top": 0.02, "products": 0.12}, "top's_imaginary_wavenumber_with_the_rest_of_the_film_held_per_cm": 625, "bare_film": {"M's_neighbours_Å": "O 1.62, O 1.63, O 1.65, Si 2.37", "X's_neighbours_Å": "O 1.63, O 1.64, O 1.65, Si 2.37", "angles_at_X_from_M_degrees": [107, 110, 112], "distances_Å": {"M–X": 2.37}, "Bader_charges": {"M": 2.45, "X": 2.54}, "gap_at_Γ_eV": {"r²SCAN+rVV10": 4.81, "PBE0-D3(BJ)": 6.54}}, "before the top": {"distances_Å": {"M–X": 2.37, "M–Y": 3.57, "Y–H": 1.45, "X–H": 5.12}, "Bader_charges": {"M": 2.46, "X": 2.44, "Y": -0.23, "H": 0.24}, "Y's_neighbours_Å": "H 1.45", "gap_at_Γ_eV": {"r²SCAN+rVV10": 4.82, "PBE0-D3(BJ)": 6.55}}, "top": {"distances_Å": {"M–X": 2.68, "M–Y": 2.94, "Y–H": 1.83, "X–H": 1.86}, "Bader_charges": {"M": 3.02, "X": 2.85, "Y": -0.45, "H": -0.55}, "other_bonds_changed": {"made": {"Si(M)–H(H)": 1}}, "gap_at_Γ_eV": {"r²SCAN+rVV10": 4.35, "PBE0-D3(BJ)": 5.95}}, "products": {"distances_Å": {"M–X": 3.7, "M–Y": 2.21, "Y–H": 2.74, "X–H": 1.44}, "Bader_charges": {"M": 3.14, "X": 3.13, "Y": -0.69, "H": -0.68}, "Y's_neighbours_Å": "Si 2.21", "gap_at_Γ_eV": {"r²SCAN+rVV10": 4.99, "PBE0-D3(BJ)": 6.72}}, "atoms_about_M_at_the_top_Å": "Si(M) 0.00 0.00 0.00; O 0.54 1.49 -0.30; O 0.76 -0.54 1.32; O 0.17 -0.76 -1.42; H(H) -1.56 -0.52 0.34; Si(X) -2.26 1.09 0.95; Br(Y) -1.74 -2.34 0.35; O -2.06 2.65 0.57; O -2.21 0.83 2.55; O -3.61 0.50 0.29", "rates": {"25 °C": {"log10_prefactor_per_s": 12.9, "log10_rate_once_there_per_s": -5.3, "log10_rate_at_1_bar_per_s": -10.4, "its_range_over_the_methods": [-16.0, -10.4], "free_energy_of_reaction_eV": -0.33}, "400 °C": {"log10_prefactor_per_s": 12.7, "log10_rate_once_there_per_s": 4.6, "log10_rate_at_1_bar_per_s": -1.7, "its_range_over_the_methods": [-4.2, -1.7], "free_energy_of_reaction_eV": 0.27}, "900 °C": {"log10_prefactor_per_s": 12.6, "log10_rate_once_there_per_s": 8.0, "log10_rate_at_1_bar_per_s": 1.4, "its_range_over_the_methods": [0.0, 1.4], "free_energy_of_reaction_eV": 1.05}}}}, {"cell": 3, "atoms_M_and_X": [11, 21], "chosen_for": "a low top", "outcome": "The path has one saddle.", "over_the_free_gas_and_the_bare_film_eV": {"before the top": {"r²SCAN+rVV10": -0.41, "r²SCAN": -0.1, "rev-vdW-DF2": -0.34, "PBE0-D3(BJ)": -0.43}, "top": {"r²SCAN+rVV10": 0.76, "r²SCAN": 1.1, "rev-vdW-DF2": 0.84, "PBE0-D3(BJ)": 0.91}, "products": {"r²SCAN+rVV10": 0.11, "r²SCAN": 0.42, "rev-vdW-DF2": 0.22, "PBE0-D3(BJ)": 0.23}}, "barrier_eV": {"r²SCAN+rVV10": 1.18, "r²SCAN": 1.2, "rev-vdW-DF2": 1.18, "PBE0-D3(BJ)": 1.34}, "r²SCAN+rVV10": {"zero-point_energies_to_add_eV": {"before the top": 0.04, "top": 0.02, "products": 0.1}, "top's_imaginary_wavenumber_with_the_rest_of_the_film_held_per_cm": 665, "bare_film": {"M's_neighbours_Å": "O 1.62, O 1.62, O 1.63, Si 2.32", "X's_neighbours_Å": "O 1.62, O 1.62, O 1.63, Si 2.32", "angles_at_X_from_M_degrees": [104, 114, 115], "distances_Å": {"M–X": 2.32}, "Bader_charges": {"M": 2.47, "X": 2.45}, "gap_at_Γ_eV": {"r²SCAN+rVV10": 4.81, "PBE0-D3(BJ)": 6.54}}, "before the top": {"distances_Å": {"M–X": 2.31, "M–Y": 3.67, "Y–H": 1.43, "X–H": 4.86}, "Bader_charges": {"M": 2.51, "X": 2.41, "Y": -0.16, "H": 0.18}, "Y's_neighbours_Å": "H 1.43", "gap_at_Γ_eV": {"r²SCAN+rVV10": 4.79, "PBE0-D3(BJ)": 6.53}}, "top": {"distances_Å": {"M–X": 2.61, "M–Y": 2.98, "Y–H": 1.89, "X–H": 1.83}, "Bader_charges": {"M": 3.06, "X": 2.92, "Y": -0.48, "H": -0.62}, "other_bonds_changed": {"made": {"Si(M)–H(H)": 1}}, "gap_at_Γ_eV": {"r²SCAN+rVV10": 4.57, "PBE0-D3(BJ)": 6.18}}, "products": {"distances_Å": {"M–X": 3.1, "M–Y": 2.41, "Y–H": 2.53, "X–H": 1.48}, "Bader_charges": {"M": 3.08, "X": 3.16, "Y": -0.64, "H": -0.75}, "Y's_neighbours_Å": "Si 2.41", "other_bonds_changed": {"made": {"Si(M)–H(H)": 1}}, "gap_at_Γ_eV": {"r²SCAN+rVV10": 4.54, "PBE0-D3(BJ)": 6.21}}, "atoms_about_M_at_the_top_Å": "Si(M) 0.00 0.00 0.00; O 0.13 0.92 -1.30; O 0.03 -1.61 -0.11; O -1.47 0.30 0.59; H(H) 1.42 0.39 0.77; Si(X) 0.68 0.73 2.41; Si -2.92 -0.18 0.08; Si 0.27 -2.78 1.00; Br(Y) 2.96 0.14 -0.30; O -0.47 1.78 2.76; O 0.53 -0.59 3.30; O 2.14 1.31 2.64; Si 3.51 0.83 3.35", "rates": {"25 °C": {"log10_prefactor_per_s": 12.3, "log10_rate_once_there_per_s": -7.5, "log10_rate_at_1_bar_per_s": -8.1, "its_range_over_the_methods": [-13.6, -8.1], "free_energy_of_reaction_eV": 0.66}, "400 °C": {"log10_prefactor_per_s": 12.1, "log10_rate_once_there_per_s": 3.3, "log10_rate_at_1_bar_per_s": -0.5, "its_range_over_the_methods": [-3.0, -0.5], "free_energy_of_reaction_eV": 1.25}, "900 °C": {"log10_prefactor_per_s": 12.0, "log10_rate_once_there_per_s": 6.9, "log10_rate_at_1_bar_per_s": 2.2, "its_range_over_the_methods": [0.7, 2.2], "free_energy_of_reaction_eV": 2.01}}}}, {"cell": 3, "atoms_M_and_X": [16, 38], "chosen_for": "being typical", "outcome": "The path has one saddle. The barrier counts from another minimum of the molecule's, which lies 0.03 eV under the path's start.", "over_the_free_gas_and_the_bare_film_eV": {"before the top": {"r²SCAN+rVV10": 0.09, "r²SCAN": 0.44, "rev-vdW-DF2": 0.19, "PBE0-D3(BJ)": 0.1}, "top": {"r²SCAN+rVV10": 1.48, "r²SCAN": 1.84, "rev-vdW-DF2": 1.63, "PBE0-D3(BJ)": 1.59}, "products": {"r²SCAN+rVV10": 0.41, "r²SCAN": 0.74, "rev-vdW-DF2": 0.73, "PBE0-D3(BJ)": 0.42}}, "barrier_eV": {"r²SCAN+rVV10": 1.39, "r²SCAN": 1.39, "rev-vdW-DF2": 1.44, "PBE0-D3(BJ)": 1.49}, "r²SCAN+rVV10": {"zero-point_energies_to_add_eV": {"before the top": 0.05, "top": 0.02, "products": 0.13}, "top's_imaginary_wavenumber_with_the_rest_of_the_film_held_per_cm": 755, "bare_film": {"M's_neighbours_Å": "O 1.63, O 1.63, O 1.64, Si 2.38", "X's_neighbours_Å": "O 1.62, O 1.63, O 1.63, Si 2.38", "angles_at_X_from_M_degrees": [107, 108, 118], "distances_Å": {"M–X": 2.38}, "Bader_charges": {"M": 2.44, "X": 2.54}, "gap_at_Γ_eV": {"r²SCAN+rVV10": 4.81, "PBE0-D3(BJ)": 6.54}}, "before the top": {"distances_Å": {"M–X": 2.4, "M–Y": 3.79, "Y–H": 1.45, "X–H": 5.38}, "Bader_charges": {"M": 2.39, "X": 2.53, "Y": -0.25, "H": 0.26}, "Y's_neighbours_Å": "H 1.45", "gap_at_Γ_eV": {"r²SCAN+rVV10": 4.76, "PBE0-D3(BJ)": 6.49}}, "top": {"distances_Å": {"M–X": 2.73, "M–Y": 2.89, "Y–H": 1.89, "X–H": 1.91}, "Bader_charges": {"M": 3.0, "X": 2.86, "Y": -0.44, "H": -0.53}, "other_bonds_changed": {"made": {"Si(M)–H(H)": 1}}, "gap_at_Γ_eV": {"r²SCAN+rVV10": 3.71, "PBE0-D3(BJ)": 5.36}}, "products": {"distances_Å": {"M–X": 3.38, "M–Y": 2.22, "Y–H": 2.8, "X–H": 1.45}, "Bader_charges": {"M": 3.12, "X": 3.14, "Y": -0.68, "H": -0.67}, "Y's_neighbours_Å": "Si 2.22", "gap_at_Γ_eV": {"r²SCAN+rVV10": 4.75, "PBE0-D3(BJ)": 6.43}}, "atoms_about_M_at_the_top_Å": "Si(M) 0.00 0.00 0.00; O 1.09 1.14 0.26; O 0.55 -1.44 -0.50; O -0.93 0.43 -1.27; H(H) -0.27 -0.43 1.58; Si(X) -2.13 -0.01 1.71; Si -0.45 0.00 -2.79; Br(Y) 1.36 -1.02 2.34; Si 0.11 -2.95 -0.14; O -2.28 1.58 1.77; O -0.89 -2.97 1.15; O -1.82 -0.68 3.12; O -3.50 -0.55 1.03; O 2.54 -1.02 5.04", "rates": {"25 °C": {"log10_prefactor_per_s": 12.9, "log10_rate_once_there_per_s": -10.6, "log10_rate_at_1_bar_per_s": -20.5, "its_range_over_the_methods": [-26.4, -20.5], "free_energy_of_reaction_eV": 1.0}, "400 °C": {"log10_prefactor_per_s": 12.7, "log10_rate_once_there_per_s": 2.3, "log10_rate_at_1_bar_per_s": -6.3, "its_range_over_the_methods": [-8.9, -6.3], "free_energy_of_reaction_eV": 1.62}, "900 °C": {"log10_prefactor_per_s": 12.6, "log10_rate_once_there_per_s": 6.7, "log10_rate_at_1_bar_per_s": -1.3, "its_range_over_the_methods": [-2.8, -1.3], "free_energy_of_reaction_eV": 2.42}}}}, {"cell": 3, "atoms_M_and_X": [40, 9], "chosen_for": "being typical", "outcome": "The path has one saddle.", "over_the_free_gas_and_the_bare_film_eV": {"before the top": {"r²SCAN+rVV10": -0.15, "r²SCAN": 0.17, "rev-vdW-DF2": -0.05, "PBE0-D3(BJ)": -0.17}, "top": {"r²SCAN+rVV10": 1.76, "r²SCAN": 2.1, "rev-vdW-DF2": 1.88, "PBE0-D3(BJ)": 1.91}, "products": {"r²SCAN+rVV10": 0.91, "r²SCAN": 1.22, "rev-vdW-DF2": 1.03, "PBE0-D3(BJ)": 0.99}}, "barrier_eV": {"r²SCAN+rVV10": 1.9, "r²SCAN": 1.93, "rev-vdW-DF2": 1.93, "PBE0-D3(BJ)": 2.08}, "r²SCAN+rVV10": {"zero-point_energies_to_add_eV": {"before the top": 0.05, "top": 0.05, "products": 0.1}, "top's_imaginary_wavenumber_with_the_rest_of_the_film_held_per_cm": 601, "bare_film": {"M's_neighbours_Å": "O 1.63, O 1.64, O 1.65, Si 2.35", "X's_neighbours_Å": "O 1.62, O 1.63, O 1.64, Si 2.35", "angles_at_X_from_M_degrees": [106, 109, 117], "distances_Å": {"M–X": 2.35}, "Bader_charges": {"M": 2.56, "X": 2.49}, "gap_at_Γ_eV": {"r²SCAN+rVV10": 4.81, "PBE0-D3(BJ)": 6.54}}, "before the top": {"distances_Å": {"M–X": 2.34, "M–Y": 3.88, "Y–H": 1.43, "X–H": 4.51}, "Bader_charges": {"M": 2.5, "X": 2.48, "Y": -0.15, "H": 0.17}, "Y's_neighbours_Å": "H 1.43", "gap_at_Γ_eV": {"r²SCAN+rVV10": 4.79, "PBE0-D3(BJ)": 6.52}}, "top": {"distances_Å": {"M–X": 2.79, "M–Y": 3.01, "Y–H": 1.95, "X–H": 1.64}, "Bader_charges": {"M": 3.09, "X": 3.06, "Y": -0.54, "H": -0.77}, "other_bonds_changed": {"made": {"Si(M)–H(H)": 1}}, "gap_at_Γ_eV": {"r²SCAN+rVV10": 4.34, "PBE0-D3(BJ)": 5.88}}, "products": {"distances_Å": {"M–X": 3.11, "M–Y": 2.4, "Y–H": 2.79, "X–H": 1.5}, "Bader_charges": {"M": 3.08, "X": 3.17, "Y": -0.65, "H": -0.75}, "Y's_neighbours_Å": "Si 2.40", "other_bonds_changed": {"made": {"Si(M)–H(H)": 1}}, "gap_at_Γ_eV": {"r²SCAN+rVV10": 4.48, "PBE0-D3(BJ)": 6.14}}, "atoms_about_M_at_the_top_Å": "Si(M) 0.00 0.00 0.00; O 1.31 -0.93 -0.12; O -0.32 0.22 1.56; O 0.23 1.12 -1.14; H(H) -1.55 -0.26 -0.43; Si(X) -2.03 -1.81 -0.63; Br(Y) -2.67 1.34 -0.41; O -1.10 -3.11 -0.81; O -1.33 0.44 -3.25; O -3.04 -1.95 0.61; O -2.78 -1.46 -1.99; O -4.96 2.95 -0.81", "rates": {"25 °C": {"log10_prefactor_per_s": 12.2, "log10_rate_once_there_per_s": -20.0, "log10_rate_at_1_bar_per_s": -25.5, "its_range_over_the_methods": [-31.2, -25.5], "free_energy_of_reaction_eV": 1.47}, "400 °C": {"log10_prefactor_per_s": 12.1, "log10_rate_once_there_per_s": -2.1, "log10_rate_at_1_bar_per_s": -8.4, "its_range_over_the_methods": [-11.0, -8.4], "free_energy_of_reaction_eV": 2.07}, "900 °C": {"log10_prefactor_per_s": 12.1, "log10_rate_once_there_per_s": 3.9, "log10_rate_at_1_bar_per_s": -2.5, "its_range_over_the_methods": [-4.0, -2.5], "free_energy_of_reaction_eV": 2.85}}}}], "run_times": ["r²SCAN+rVV10 relaxation of the film alone, in VASP, 3 runs (110 atoms): 232 to 290 s each on 16 vCPUs (AMD EPYC, Intel Xeon).", "a search for the reaction's paths with the learned potential PET-MAD and D3(BJ), 3 runs (112 atoms): 2,198 to 5,222 s each on 8 vCPUs (AMD EPYC, Intel Xeon).", "r²SCAN+rVV10 search for the saddle and its two sides, in VASP, with the learned potential PET-MAD choosing the steps, 6 runs (112 atoms): 1,945 to 3,062 s each on 16 vCPUs (AMD EPYC, Intel Xeon).", "r²SCAN+rVV10 relaxation of the products, in VASP, with the learned potential PET-MAD choosing the steps, 6 runs (112 atoms): 286 to 644 s each on 16 vCPUs (AMD EPYC, Intel Xeon).", "single points in r²SCAN+rVV10, then rev-vdW-DF2, then r²SCAN, then PBE0-D3(BJ), in VASP, 22 runs (2 to 112 atoms): 338 to 1,910 s each on 16 vCPUs (AMD EPYC, Intel Xeon).", "r²SCAN+rVV10 vibrations of the reacting atoms, by finite differences, in VASP, 24 runs (110 to 112 atoms): 634 to 2,547 s each on 16 vCPUs (AMD EPYC, Intel Xeon).", "r²SCAN+rVV10 single points with no spin, opposed spins and as a triplet, in VASP, 12 runs (112 atoms): 409 to 1,903 s each on 16 vCPUs (AMD EPYC, Intel Xeon).", "r²SCAN+rVV10 relaxation of the film once the gas is taken out, in VASP, with the learned potential PET-MAD choosing the steps, 6 runs (110 atoms): 211 to 545 s each on 16 vCPUs (AMD EPYC, Intel Xeon).", "r²SCAN+rVV10 relaxation and vibrations of the free gas, in VASP (2 atoms): 370 s on 16 vCPUs (AMD EPYC)."]}